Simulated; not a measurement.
{"formula": "TiNi14Cu", "space_group": "P4/mmm", "property": "plasma frequency and Fermi velocity", "method": {"name": "r²SCAN", "program": "The DFT code and BoltzTraP2 26.3.1", "known_error": "In our tests on 28 metals, its plasma frequencies missed the measured ones by 13% in the median and were mostly too high, most of all in the magnets Fe and FeSn, at 1.7 and 2.6 times the measured."}, "notes": ["BoltzTraP2 interpolated the bands from 735 irreducible k-points. The sums over the Fermi surface are at 300 K, without spin–orbit coupling. The plasma frequency is Drude's, unscreened. All electrons are taken to have one mean free path λ, which isn't calculated. Correlations that make electrons heavier are left out.", "These are the figures of the magnetic order that is given, and can change much with that order.", "The remaining notes are on the crystal's structure and ground state.", "r²SCAN can give a metal moments that are too large, or that the real one lacks, and can choose the wrong order."], "values": {"plasma_frequency_eV": 3.74, "rms_fermi_velocity_1e5_m_per_s": 2.24, "resistivity_times_mean_free_path_1e-16_ohm_m2": 10.9, "lowest_plasma_frequency_eV": 3.08, "highest_plasma_frequency_eV": 4.02, "resistivity_times_mean_free_path_along_best_axis_1e-16_ohm_m2": 10.1, "resistivity_times_mean_free_path_along_worst_axis_1e-16_ohm_m2": 12.9, "spin_polarisation_of_current_percent": 41}, "structure": {"cell": {"a": 4.963, "c": 7.023}, "sites": [["Ti", "1a", 0, 0, 0], ["Ni", "1b", 0, 0, 0.5], ["Ni", "1d", 0.5, 0.5, 0.5], ["Ni", "2e", 0, 0.5, 0.5], ["Ni", "2f", 0, 0.5, 0], ["Ni", "8r", 0.2515, 0.2515, 0.2549], ["Cu", "1c", 0.5, 0.5, 0]], "relaxed_in": "r²SCAN", "starting_structure": "a calculated one from the Alexandria database"}, "ground_state": {"method": "r²SCAN", "program": "dft", "energy_above_hull_meV_per_atom": 51, "magnetic_order": "ferromagnetic"}, "notes_on_the_results": {"notes": ["The plasma frequency is 4.02 eV in the ab plane and 3.08 along c, with a root mean square of 3.74.", "The resistivity times λ is 10.1 × 10⁻¹⁶ Ω m² in the ab plane and 12.9 along c, with a harmonic mean of 10.9.", "The mean plasma frequency is 3.13 eV for the majority spin and 2.04 eV for the minority spin, which add in squares. In these sums the two spins have 0.15 and 1.00 states per eV and atom, with root-mean-square velocities of 5.28 and 1.31 × 10⁵ m/s. With one relaxation time, the current's spin polarisation is 41%, in favour of the majority spin."]}, "run_times": {"this_property": ["r²SCAN single point with band energies, 13 runs (16 atoms, 1,210 k-points, spin-polarised): from 33 s to 2.3 min (both of those: bands at 160 k-points) on 16 vCPUs, summing to 19 min.", "BoltzTraP2, band interpolation and Boltzmann transport, 4 runs (16 atoms): from 7 s (28 bands, 60 irreducible k-points) to 16 s (29 bands, 735 irreducible k-points) on 4 vCPUs (AMD EPYC), summing to 46 s.", "Together these used 5.0 vCPU-hours."]}}